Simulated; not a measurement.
{"formula": "MnNiSb", "space_group": "F-43m", "property": "sound speeds, the Debye temperature, and rough estimates of the thermal conductivity", "method": {"name": "Christoffel's equation for sound, starting from the crystal as relaxed in RPBE", "program": "dft", "run_in": "RPBE", "by_quantity": ["Debye temperature, longitudinal speed of sound, transverse speed of sound: RPBE, from the elastic constants"], "in_general": "The elastic constants, from strained cells in the ground state's own method, give the speeds and the Debye temperature. Cahill's model gives the conductivity of a glass, and Slack's formula a rough one for the crystal, with no scattering calculated and the anharmonicity guessed from Poisson's ratio. In our test on 51 measured crystals, with r²SCAN's elastic constants, Slack's was typically off by a factor of 2.6, either way. The ground state's own program gives the stresses. Our own scripts fit the elastic constants to them, and apply the published formulas."}, "values": {"longitudinal_sound_speed_of_a_polycrystal_in_km/s": 4.69, "shear_sound_speed_of_a_polycrystal_in_km/s": 2.53, "Debye_mean_of_the_sound_speeds_in_km/s": 2.82, "highest_sound_speed_in_any_direction_in_km/s": 4.78, "lowest_sound_speed_in_any_direction_in_km/s": 2.34, "acoustic_impedance_of_a_polycrystal_in_MRayl": 34.5, "Debye_temperature_from_the_elastic_constants_in_K": 322, "least_lattice_thermal_conductivity_at_300_K_by_Cahill's_model_in_W/(m_K)": 0.74, "lattice_thermal_conductivity_at_300_K_by_Slack's_formula_in_W/(m_K)": null}, "structure": {"cell": {"a": 5.97}, "sites": [["Mn", "4a", 0, 0, 0], ["Ni", "4c", 0.25, 0.25, 0.25], ["Sb", "4b", 0.5, 0.5, 0.5]], "relaxed_in": "RPBE", "starting_structure": "a measured one from the Crystallography Open Database"}, "notes_on_the_results": {"notes": ["Sound, from the elastic constants by the DFT code's RPBE: in a polycrystal 4.69 km/s lengthwise and 2.53 in shear, from a bulk modulus of 98.9 GPa, a shear modulus of 47.0 GPa and a density of 7.35 g/cm³. Its acoustic impedance is 34.5 MRayl.", "The three waves' speeds in km/s are 4.56, 2.66 and 2.66 along a. Over all directions they range from 2.34 to 4.78.", "Debye temperature: 322 K, from a mean speed of 2.82 km/s, which is over the single crystal's directions and weights the slowest waves most.", "Cahill's model gives 0.74 W/(m K) at 300 K for the conductivity that its lattice would have as a glass, which is roughly the least that it could have.", "In RPBE it is a metal, whose electrons carry and scatter heat, so Slack's estimate is left out."]}, "run_times": {"this_calculation": ["RPBE relaxation in a fixed cell for the elastic constants, 2 runs (3 atoms, 18×18×18 k-mesh, spin-polarised): 41 s (3 steps) and 69 s (4 steps) on 16 vCPUs (AMD EPYC).", "RPBE relaxation in a fixed cell for the elastic constants (3 atoms, 18×18×18 k-mesh, spin-polarised, 1 step): 20 s on 4 vCPUs (AMD EPYC).", "Together these used 31 vCPU-minutes."]}}